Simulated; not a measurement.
{"formula": "FeV2O6", "space_group": "P4_2nm", "property": "refractive index and optical absorption", "method": {"name": "r²SCAN+U by independent particles, moved to HSE06's gap, without excitons, local fields, phonons or spin–orbit coupling", "program": "dft", "known_error": "We have no test on magnets, and in our tests on 54 other crystals with direct gaps over 1.2 eV, it missed the refractive index measured below the gap by 3% on average."}, "notes": ["HSE06 can hold up moments and open a false gap in a compound that is really a metal, as many with one d electron or a mixed valence are.", "The onsets share the error of HSE06's gap. In our tests on 44 magnetic insulators of 3d metals, HSE06 missed the measured gap, mostly an edge of absorption, by 0.7 eV on average, and was usually too wide.", "The remaining notes are on the crystal's structure and ground state.", "In our tests on oxides, the gap in r²SCAN with a U missed measured ones by 0.5 eV on average, and was about as often too wide as too narrow.", "r²SCAN+U can choose the wrong magnetic order, or give one to a crystal that really has none.", "With a U, an order of the d orbitals can distort a crystal far more than it really does."], "caution": "Some of these results are doubtful; see the notes after them.", "values": {"refractive_index_at_long_wavelengths": 2.83, "electronic_permittivity": 8.01, "refractive_index_at_589_nm": 3.25, "refractive_index_at_589_nm_by_polarisation": {"across c": 3.3, "along c": 3.13}, "birefringence_at_long_wavelengths": 0.095, "birefringence_at_589_nm": 0.177, "abbe_number": null, "onset_of_direct_absorption_at_1_per_μm_eV": 2.3, "onset_above_band_gap_eV": 0.13, "onset_of_direct_absorption_at_10_per_μm_eV": 2.53, "direct_absorption_at_589_nm_per_μm": 0, "efficiency_of_an_ideal_solar_cell_0.5_μm_thick_by_direct_absorption_percent": 15.6}, "structure": {"cell": {"a": 4.504, "c": 8.801}, "sites": [["Fe", "2a", 0, 0, 0], ["V", "2a", 0, 0, 0.3315], ["V", "2a", 0, 0, 0.6578], ["O", "4c", 0.1918, 0.1918, 0.5099], ["O", "4c", 0.206, 0.206, 0.829], ["O", "4c", 0.2081, 0.2081, 0.1737]], "relaxed_in": "r²SCAN+U (U = 2.5 eV on Fe and 1 eV on V)", "starting_structure": "a guess, made by putting other elements into another crystal's structure, and relaxing or resizing it with learned potentials"}, "ground_state": {"method": "r²SCAN+U", "program": "dft", "energy_above_hull_meV_per_atom": 60, "magnetic_order": "antiferromagnetic"}, "notes_on_the_results": {"notes": ["Every transition is moved up by 1.25 eV, which makes the least direct gap 2.23 eV, as in HSE06. The band gap in HSE06 is 2.18 eV, and without phonons nothing is absorbed between the two.", "The transition across r²SCAN+U's least direct gap is forbidden or nearly so: its Kane energy 2|p|²/m is under 0.01 eV. The first transition at that point whose mean Kane energy is 1 eV or more lies 1.70 eV higher.", "Some polarisation reaches 1 per μm at 2.23 eV, and at 2.37 eV all of them do, a spread of 0.14 eV. By axis, it is first reached at 2.37 eV across c and 2.23 eV along c.", "Up to 9 eV, the mean ε₂, smoothed by 0.1 eV, has peaks of 11 at 3.6 eV and 6.0 at 7.7 eV.", "The mean index rises by 0.6247 from 656 to 486 nm, for an Abbe number of 3.6, which doesn't count, since the crystal absorbs at or near those wavelengths.", "Sunlight (AM1.5G) offers 11.1 mA/cm² above the band gap of 2.18 eV, of which a film 500 nm thick on a mirror, with no reflection at its front, absorbs 9.1 by direct transitions. With only the radiative loss of a perfect absorber with that gap, a film's efficiency would be 15.6%. That is as uncertain as the absorption near the edge.", "The shift exceeds the gap that it corrects, so the strength of the absorption near the edge is uncertain. Where that absorption is strong, the index is uncertain too, even at long wavelengths. In a magnet one shift for all transitions is crude, and those within an ion's own shell, which colour many such crystals, are missing.", "The remaining notes are on the crystal's structure and ground state.", "The crystal's relaxation began in space group P4_2/mnm with 18 atoms in the primitive cell, and didn't keep that symmetry.", "Another structure of this formula, one from the Materials Project in space group C2/c, lies 44 meV per atom below the crystal."]}, "run_times": {"this_property": ["HSE06 single point with band energies, 2 runs (36 atoms, 32 k-points, spin-polarised): 2.5 min (bands at 1 k-point) and 3.8 min (bands at 5 k-points) on 16 vCPUs (Intel Xeon).", "r²SCAN+U single point with independent-particle optics (36 atoms, 147 k-points, 303 bands, k·p interpolation between the k-points, spin-polarised): 3.7 min on 16 vCPUs (Intel Xeon).", "r²SCAN+U single point with independent-particle optics (36 atoms, 147 k-points, 1 k-point for the optics, 104 empty bands, spin-polarised): 75 s on 16 vCPUs (Intel Xeon).", "Together these used 3.0 vCPU-hours."]}}